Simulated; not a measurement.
{"formula": "LaY2Se3", "space_group": "P-3m1", "property": "plasma frequency and Fermi velocity", "method": {"name": "r²SCAN+rVV10", "program": "The DFT code and BoltzTraP2 26.3.1", "known_error": "In our tests on 28 metals, its plasma frequencies missed the measured ones by 13% in the median and were mostly too high, most of all in the magnets Fe and FeSn, at 1.7 and 2.6 times the measured."}, "notes": ["BoltzTraP2 interpolated the bands from 362 irreducible k-points. The sums over the Fermi surface are at 300 K, without spin–orbit coupling. The plasma frequency is Drude's, unscreened. All electrons are taken to have one mean free path λ, which isn't calculated. Correlations that make electrons heavier are left out."], "structure": {"cell": {"a": 4.113, "c": 10.257}, "sites": [["La", "1a", 0, 0, 0], ["Y", "2d", "1/3", "2/3", 0.3375], ["Se", "1b", 0, 0, 0.5], ["Se", "2d", "1/3", "2/3", 0.8161]], "relaxed_in": "r²SCAN+rVV10", "starting_structure": "a calculated one from the Open Quantum Materials Database"}, "values": {"plasma_frequency_eV": 5.17, "rms_fermi_velocity_1e5_m_per_s": 6.92, "resistivity_times_mean_free_path_1e-16_ohm_m2": 14.2, "lowest_plasma_frequency_eV": 5.0, "highest_plasma_frequency_eV": 5.49, "resistivity_times_mean_free_path_along_best_axis_1e-16_ohm_m2": 12.8, "resistivity_times_mean_free_path_along_worst_axis_1e-16_ohm_m2": 15.0}, "ground_state": {"method": "r²SCAN+rVV10", "program": "dft", "energy_above_hull_meV_per_atom": 0, "magnetic_order": "none"}, "notes_on_the_results": {"notes": ["The plasma frequency is 5.00 eV in the ab plane and 5.49 along c, with a root mean square of 5.17. On their own k-mesh, these sums have 0.53 states per eV and atom at the Fermi level.", "The resistivity times λ is 15.0 × 10⁻¹⁶ Ω m² in the ab plane and 12.8 along c, with a harmonic mean of 14.2."]}, "run_times": {"this_property": ["r²SCAN+rVV10 single point with band energies (6 atoms, 400 k-points, bands at 68 k-points): 16 s on 4 vCPUs (AMD EPYC).", "r²SCAN+rVV10 single point with band energies, 4 runs (6 atoms, 400 k-points): from 7 s (bands at 168 k-points) to 9 s (bands at 362 k-points) on 16 vCPUs (AMD EPYC), summing to 32 s.", "BoltzTraP2, band interpolation and Boltzmann transport, 3 runs (6 atoms): from 7 s (4 bands, 68 irreducible k-points) to 9 s (5 bands, 362 irreducible k-points) on 4 vCPUs (Intel Xeon), summing to 25 s.", "Together these used 11 vCPU-minutes."]}}